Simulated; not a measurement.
{"formula": "Tl2YP2S7", "space_group": "C2/c", "property": "spin–orbit splittings at the band edges", "method": {"name": "r²SCAN with spin–orbit coupling", "program": "dft", "known_error": "In our tests on 11 semiconductors with no atom heavier than tellurium, r²SCAN's split-off energies were typically 5% under the measured ones (in Carrier and Wei, arXiv:cond-mat/0403409), while its gaps are usually too narrow, and its spin splittings have had only one test against measurement (Sakano et al., arXiv:1205.3005)."}, "notes": ["The bands, and so the gap, were made self-consistent with spin–orbit coupling, with no atom moved.", "The crystal has an inversion, which with time reversal keeps every level twofold, so no band's spins are split.", "Coordinates of k are in the reciprocal axes of the conventional cell.", "The remaining notes are on the crystal's structure and ground state.", "The gap in r²SCAN+rVV10 is typically 20 to 30% too narrow, by our tests."], "caution": "The crystal's structure or ground state is in some doubt; see the notes after the results.", "structure": {"cell": {"a": 22.767, "b": 6.635, "c": 18.427, "beta": 121.26}, "sites": [["Tl", "8f", 0.0112, 0.0338, 0.3797], ["Tl", "8f", 0.1825, 0.4867, 0.5251], ["Y", "8f", 0.1589, 0.4503, 0.7389], ["P", "8f", 0.0502, 0.468, 0.8104], ["P", "8f", 0.1653, 0.0113, 0.1378], ["S", "8f", 0.026, 0.4716, 0.9002], ["S", "8f", 0.0994, 0.2153, 0.8077], ["S", "8f", 0.0997, 0.2273, 0.5868], ["S", "8f", 0.1023, 0.2879, 0.3067], ["S", "8f", 0.1066, 0.265, 0.1063], ["S", "8f", 0.2221, 0.042, 0.7667], ["S", "8f", 0.231, 0.0234, 0.0941]], "relaxed_in": "r²SCAN+rVV10", "starting_structure": "a calculated one from the Materials Project"}, "values": {"r²SCAN_gap_without_the_coupling_eV": 2.48, "r²SCAN_gap_with_the_coupling_eV": 2.42, "valence_top_at": "near k = (0.58, 0, 0.13)", "conduction_bottom_at": "near k = (0.25, 0, 0.17)", "valence_spin_splitting_meV": 0, "valence_spin_splitting_coefficient_α_eV_Å": 0, "conduction_spin_splitting_meV": 0, "conduction_spin_splitting_coefficient_α_eV_Å": 0}, "ground_state": {"method": "r²SCAN+rVV10", "program": "dft", "energy_above_hull_meV_per_atom": 0, "magnetic_order": "none"}, "notes_on_the_results": {"notes": ["Without the coupling, neither edge is a threefold level that lies clear of the other bands, so no split-off energy is given.", "The remaining notes are on the crystal's structure and ground state.", "Learned potentials relaxed some other structures of this formula and put them higher, and DFT didn't calculate them, so one may still be lower."]}, "run_times": {"this_property": ["r²SCAN single point, 2 runs (48 atoms): 10 s (10 k-points) and 16 s (36 k-points) on 16 vCPUs (AMD EPYC).", "r²SCAN single point with band energies, 3 runs (48 atoms, 10 k-points): from 20 s (bands at 20 k-points) to 40 s (bands at 35 k-points) on 16 vCPUs (AMD EPYC), summing to 97 s.", "r²SCAN+SOC single point with band energies (48 atoms, 10 k-points, with a search for the band edges over many further k-points): 52 s on 16 vCPUs (AMD EPYC).", "Together these used 47 vCPU-minutes."]}}